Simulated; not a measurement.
{"formula": "Ni2Pt9In", "space_group": "P4/mmm", "property": "Bader charges", "method": {"name": "r²SCAN, with Bader's analysis of the density", "program": "our DFT code", "known_error": "In our tests on over 100 crystals, our DFT code's and VASP's mean charges of an element differed by 0.01 e in the median, and by about 0.3 e at most, in perchlorates, where our DFT code's match a calculation with all the electrons."}, "notes": ["Sites are numbered by element in the order of the structure's list, and are given only where an element's atoms differ by 0.05 e or more.", "A Bader charge is not an oxidation state: in a salt it's usually smaller, and in an alloy it also counts how the atoms share the space.", "Our own script averages the atoms' charges, and gives any maximum of the density on a bond between two like atoms of a non-metal or metalloid to those atoms.", "Electrons between the atoms, as in an electride, count as an atom's unless the density has a maximum there.", "The values leave out spin–orbit coupling.", "The remaining notes are on the crystal's structure and ground state.", "r²SCAN can give a metal moments that are too large, or that the real one lacks, and can choose the wrong order."], "structure": {"cell": {"a": 3.908, "c": 11.72}, "sites": [["Ni", "2g", 0, 0, 0.3403], ["Pt", "1c", 0.5, 0.5, 0], ["Pt", "2e", 0, 0.5, 0.5], ["Pt", "2h", 0.5, 0.5, 0.3384], ["Pt", "4i", 0, 0.5, 0.1776], ["In", "1a", 0, 0, 0]], "relaxed_in": "r²SCAN", "starting_structure": "a calculated one from the Alexandria database"}, "values": {"mean_charges_e": {"Ni": 0.55, "Pt": -0.25, "In": 1.15}, "charges_of_unlike_sites_e": {"Pt1": -0.44, "Pt2": -0.19, "Pt3": -0.16, "Pt4": -0.28}, "mean_basin_volumes_Å3": {"Ni": 9.9, "Pt": 16.3, "In": 12.5}}, "ground_state": {"method": "r²SCAN", "program": "our DFT code", "energy_above_hull_meV_per_atom": 24, "magnetic_order": "antiferromagnetic"}, "run_times": {"this_property": ["Our DFT code, r²SCAN single point with Bader charges (24 atoms, 243 k-points, spin-polarised): 78 s on 16 vCPUs (AMD EPYC)."]}}